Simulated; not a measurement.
{"material": "amorphous Ge₆₀Ta₄₀ oxide", "nominal_atomic_percent": {"Ge": 18.75, "O": 68.75, "Ta": 12.5}, "how_its_cells_were_made": "The learned potential PET-MAD-S 1.6 cooled 6 melts of about 96 atoms (starting temperature 3800 to 4400 K) at 85 to 97 K/ps, with its pressure corrected to DFT's, to 45% of their starting temperature, and then to 300 K in a few ps. VASP, in r²SCAN+rVV10 without spin, then relaxed each glass's atoms and volume at 0 K. Springs kept the hot anions from pairing. So fast a quench leaves more disorder than a real glass has, and the composition may really crystallise or unmix.", "cells": 6, "density": {"method": "The volume that VASP's r²SCAN+rVV10 gave after the learned potential's quench.", "known_error": "It was 4% from the measured density (root mean square) in 45 oxide glasses and dense films.", "g_per_cm3": 5.36}, "thermal_conductivity": {"method": "Calculated by the harmonic theory of Allen and Feldman, in r²SCAN+rVV10 without spin, by our plane-wave PAW DFT code. That relaxed each cell's atoms again at its volume, to 0.003 eV/Å, and found its force constants by perturbation theory, at 500 eV and Γ. They were interpolated to 4×4×4 wavevectors, with the long-ranged forces of the Born charges. A mode's diffusivity sums its couplings to the others by the heat flux, and we gave that sum's delta function a Gaussian's standard deviation of 1.1 to 1.2 meV, which is four spacings of the lower half of the modes. The modes have Bose–Einstein statistics, and the structure is frozen at every temperature. Anharmonicity, the long free paths of sound waves, any electrons' heat and a film's interfaces are left out.", "known_error": "It usually reads low, and it failed its check on films. For about 55 bulk oxide glasses at room temperature, it gave a median 0.8 of the measured value, and 0.65 to 1.1 for eight in ten. About a quarter of those were measured as diffusivities, which we multiplied by our own heat capacities. For 19 oxide and nitride films the median was 0.8 too, but that range was 0.5 to 1.6, and it predicted the changes between one laboratory's films no better than assuming none. In–Zn and In–Ga–Zn oxides read 0.45 to 0.75, and no oxide of Hf or Zr could be checked. Other temperatures are nearly unchecked, and the cold values can be much lower still, as Si₃N₄'s was at 100 K.", "numerical_tests": "In tests on three to fourteen oxide cells each, other k-points, a higher cutoff or HSE06 moved the value at 300 K by under 2%. Twice the atoms moved Al₂O₃'s by 2%, and SiO₂'s by −1 ± 8%. VASP's force constants, with our own sum, agreed within 3% in two cells.", "cautions": ["Some of these results are doubtful; see the notes after them."], "at_300_k_w_per_m_k": 0.576, "its_standard_error_over_the_cells": 0.02, "by_cell_at_300_k_w_per_m_k": {"1": 0.658, "2": 0.529, "3": 0.603, "4": 0.535, "5": 0.562, "6": 0.567}, "thermal_diffusivity_at_300_k_mm2_per_s": 0.284, "by_temperature_w_per_m_k": {"100 K": 0.333, "150 K": 0.431, "200 K": 0.495, "250 K": 0.541, "300 K": 0.576, "400 K": 0.622, "500 K": 0.65, "600 K": 0.668}, "notes_on_the_results": {"cautions": ["In cell 2, some interpolated modes away from Γ are imaginary, and are left out."]}}, "minimum_thermal_conductivity": {"method": "Cahill and Pohl's formula, for comparison, with the speeds of sound from Voigt's averages of VASP's r²SCAN+rVV10 elastic constants. For those a learned potential proposed how the ions follow a strain.", "known_error": "For about 75 oxides and nitrides, the value at 300 K was a median 1.0 times the measured one, and 0.7 to 1.6 for eight in ten. Such cells' Young's moduli average about a fifth under the measured ones, so the speeds are probably a tenth low.", "longitudinal_and_transverse_speeds_km_per_s": [3.99, 2.29], "at_300_k_w_per_m_k": 0.75, "at_high_temperature_w_per_m_k": 0.8}, "thermodynamics": {"method": "Our harmonic sums over the same r²SCAN+rVV10 modes of our DFT code, at constant volume.", "known_error": "They weren't checked against measurements. They leave out anharmonicity, expansion, the glass transition and the configurational entropy.", "heat_capacity_j_per_g_k": {"100 K": 0.163, "150 K": 0.238, "200 K": 0.297, "250 K": 0.342, "300 K": 0.378, "400 K": 0.427, "500 K": 0.457, "600 K": 0.476}, "vibrational_entropy_at_300_k_j_per_k_and_mole_of_atoms": 19.4, "zero_point_energy_mev_per_atom": 76.4}, "vibrations": {"method": "Our sums over the same harmonic r²SCAN+rVV10 modes and Allen–Feldman diffusivities of our DFT code, with the cells pooled. A participation ratio is 1 where all atoms share a mode's energy equally.", "known_error": "They weren't checked against measurements. In four cells of various glasses, VASP's wavenumbers agreed within about 5 cm⁻¹ (root mean square). So small a cell describes the lowest band poorly, and overstates a localised mode's participation ratio.", "columns": ["per cent of the modes", "their mean diffusivity in mm²/s", "per cent of the conductivity at 300 K", "their mean participation ratio at Γ", "per cent of the infrared intensity at Γ, by the Born charges of every cell"], "by_wavenumber_per_cm": {"0 to 100": [10.2, 0.544, 27.0, 0.3, 0.3], "100 to 200": [17.1, 0.349, 28.0, 0.41, 2.6], "200 to 300": [17.5, 0.282, 21.6, 0.42, 10.3], "300 to 400": [12.4, 0.207, 10.2, 0.34, 8.8], "400 to 500": [9.4, 0.119, 3.8, 0.2, 8.0], "500 to 600": [8.3, 0.1, 2.4, 0.14, 10.1], "600 to 700": [5.1, 0.122, 1.4, 0.1, 14.3], "700 to 800": [7.0, 0.184, 2.3, 0.16, 25.7], "800 to 900": [6.3, 0.223, 2.0, 0.19, 14.7], "900 to 1000": [5.8, 0.177, 1.2, 0.13, 4.5], "1000 to 1100": [1.1, 0.04, 0.0, 0.05, 0.6]}}, "dielectric_response": {"method": "Perturbation theory in r²SCAN+rVV10 by our DFT code, on a shifted 2×2×2 mesh, with the ions' part from the harmonic modes at Γ. One soft mode can dominate that part in a cell, so these are medians over every cell.", "known_error": "These weren't themselves checked against measurements. In 356 oxide cells both constants were a median 2% above those of a method in VASP, whose static constant erred by about 25% against measured oxides. That one was 1.6 to 1.8 times too high for five of nine films with much La or Zr, and only 0.4 to 0.6 of the four highest measured constants, those of Nb₂O₅, SrTa₂O₆, LaLuO₃ and a bismuth borate.", "electronic_dielectric_constant": 3.32, "static_dielectric_constant": 9.62, "mean_born_charges_e": {"Ge": 3.63, "O": -2.04, "Ta": 5.65}}, "run_times": ["r²SCAN+rVV10 relaxation, perturbation theory with a field and Allen–Feldman sums in our DFT code, 6 runs (96 to 99 atoms): 518 to 645 s each on 16 vCPUs (AMD EPYC)."]}